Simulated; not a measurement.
{"formula": "Mg3Pd2Al9", "space_group": "Immm", "property": "plasma frequency and Fermi velocity", "method": {"name": "r²SCAN", "program": "The DFT code and BoltzTraP2 26.3.1", "known_error": "In our tests on 28 metals, its plasma frequencies missed the measured ones by 13% in the median and were mostly too high, most of all in the magnets Fe and FeSn, at 1.7 and 2.6 times the measured."}, "notes": ["BoltzTraP2 interpolated the bands from 980 irreducible k-points. The sums over the Fermi surface are at 300 K, without spin–orbit coupling. The plasma frequency is Drude's, unscreened. All electrons are taken to have one mean free path λ, which isn't calculated. Correlations that make electrons heavier are left out."], "structure": {"cell": {"a": 4.211, "b": 9.981, "c": 11.568}, "sites": [["Mg", "2a", 0, 0, 0], ["Mg", "4i", 0, 0, 0.2919], ["Pd", "4h", 0, 0.1628, 0.5], ["Al", "2d", 0.5, 0, 0.5], ["Al", "8l", 0, 0.2875, 0.1415], ["Al", "8l", 0, 0.3694, 0.364]], "relaxed_in": "r²SCAN", "starting_structure": "a calculated one from the Alexandria database"}, "values": {"plasma_frequency_eV": 5.23, "rms_fermi_velocity_1e5_m_per_s": 8.09, "resistivity_times_mean_free_path_1e-16_ohm_m2": 15.2, "lowest_plasma_frequency_eV": 4.6, "highest_plasma_frequency_eV": 5.56, "resistivity_times_mean_free_path_along_best_axis_1e-16_ohm_m2": 13.8, "resistivity_times_mean_free_path_along_worst_axis_1e-16_ohm_m2": 18.8}, "ground_state": {"method": "r²SCAN", "program": "dft", "energy_above_hull_meV_per_atom": 88, "magnetic_order": "none"}, "notes_on_the_results": {"notes": ["The plasma frequency is 5.56 eV along c, 5.46 along a and 4.60 along b, with a root mean square of 5.23. On their own k-mesh, these sums have 0.28 states per eV and atom at the Fermi level.", "The resistivity times λ is 13.8 × 10⁻¹⁶ Ω m² along c, 13.9 along a and 18.8 along b, with a harmonic mean of 15.2."]}, "run_times": {"this_property": ["r²SCAN single point with band energies, 7 runs (14 atoms, 192 k-points): from 8 s (bands at 60 k-points) to 16 s (bands at 980 k-points) on 16 vCPUs (AMD EPYC), summing to 85 s.", "BoltzTraP2, band interpolation and Boltzmann transport, 4 runs (14 atoms, 9 bands): from 7 s (60 irreducible k-points) to 18 s (980 irreducible k-points) on 4 vCPUs (Intel Xeon), summing to 46 s.", "Together these used 26 vCPU-minutes."]}}